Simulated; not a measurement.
{"formula": "C8H20Cu3N2O14P4", "space_group": "P-1", "property": "lattice thermal conductivity", "of": {"temperature_K": 600}, "method": {"name": "the phonons' Boltzmann equation with three-phonon, four-phonon and isotope scattering but none by spins, and wave-like tunnelling between branches, on forces from r²SCAN+rVV10", "program": "The DFT code, phono3py 4.13 and FourPhonon 1.3, with our own scripts for the force constants", "known_error": "In our tests near 300 K, some in PBEsol, crystals that were too anharmonic for this method or had imaginary modes came out at 0.3 to 4 times the measured value."}, "notes": ["The forces are those of the ferrimagnetic state that was calculated, at 0 K. Heat that the spins carry is left out, and so is their scattering of phonons. That scattering would lower the lattice's part, above all where the spins are disordered. In our test at 300 K, MnF₂, MnO and MnTe, and NiO and Fe₂O₃ with a U, came out at 0.7 to 1.4 times their measured conductivities, but Cr₂O₃ at 3.4 times.", "An element's sites are numbered in the order in which the structure lists them.", "Wavevectors q are in the reciprocal axes of the conventional cell.", "The remaining notes are on the crystal's structure and ground state.", "r²SCAN binds monovalent Cu in oxides too weakly against divalent Cu and the metal, by about 0.1 eV for each Cu atom in our test against measurement. So it makes Cu₂O unstable against CuO and Cu, though the real one is stable.", "Without a U, the gap in r²SCAN+rVV10 of a compound with moments on an open d shell can be several times too narrow.", "r²SCAN+rVV10 can choose the wrong magnetic order, or give one to a crystal that really has none."], "caution": "Some of these results are doubtful; see the notes after them.", "values": {"conductivity_W_per_m_K": null}, "structure": {"cell": {"a": 6.958, "b": 8.062, "c": 9.111, "alpha": 112.83, "beta": 90.88, "gamma": 93.3}, "sites": [["N", "2i", 0.3491, 0.6151, 0.0722], ["H", "2i", 0.1697, 0.4236, 0.8889], ["H", "2i", 0.1924, 0.4357, 0.582], ["H", "2i", 0.2707, 0.7258, 0.0811], ["H", "2i", 0.2958, 0.572, 0.159], ["H", "2i", 0.3568, 0.5359, 0.8253], ["H", "2i", 0.4006, 0.2495, 0.965], ["H", "2i", 0.4333, 0.2219, 0.7636], ["H", "2i", 0.4808, 0.1776, 0.2142], ["H", "2i", 0.4662, 0.839, 0.6016], ["H", "2i", 0.5217, 0.3772, 0.3895], ["Cu", "1a", 0, 0, 0], ["Cu", "2i", 0.1467, 0.7667, 0.5001], ["C", "2i", 0.2473, 0.2333, 0.3789], ["C", "2i", 0.321, 0.4727, 0.9087], ["C", "2i", 0.4448, 0.3178, 0.8871], ["C", "2i", 0.4593, 0.2385, 0.3422], ["P", "2i", 0.1037, 0.3521, 0.2843], ["P", "2i", 0.1422, 1, 0.3042], ["O", "2i", 0.0719, 0.9893, 0.6626], ["O", "2i", 0.1011, 0.2495, 0.1041], ["O", "2i", 0.0964, 0.6405, 0.6443], ["O", "2i", 0.1739, 0.9221, 0.1228], ["O", "2i", 0.2018, 0.5413, 0.3257], ["O", "2i", 0.221, 0.3079, 0.5477], ["O", "2i", 0.2544, 0.8928, 0.3776]], "relaxed_in": "r²SCAN+rVV10", "starting_structure": "a measured one from the Crystallography Open Database"}, "ground_state": {"method": "r²SCAN+rVV10", "program": "dft", "energy_above_hull_meV_per_atom": 164, "magnetic_order": "ferrimagnetic", "kind_of_order_is_decided_in_this_method": false}, "notes_on_the_results": {"notes": ["The conductivity isn't settled, since the calculation gives its phonons a mean width of 23.8% of their frequencies, counting none as over 100%, which is too wide for the method, whose limit is 8%. That width may be the method's error, since the crystal has stiff bonds, with phonons up to 3302 cm⁻¹, and where such bonds swing, as in a molecular ion, this method can overstate four-phonon scattering. Without four-phonon scattering, whose calculated rates are unsure once they are so high, the mean width would be 2.6%. The fitted force constants give no imaginary phonon.", "Much of the heat would pass by tunnelling between modes, which this method overestimates in a crystal of weakly bound layers, chains or molecules. The solution itself came to 2.10 W/(m K), as a mean over directions. That and the figures below may be far off, and count as no values. In our tests, crystals that were too anharmonic mostly came out at 0.4 to 0.9 times their measured conductivities, but CuI at 4 times. The force constants were fitted to the forces in 142 randomly displaced supercells, with Born charges found by perturbation theory with PBEsol+U, on the crystal as relaxed in that, with a U of 7 eV on Cu.", "By direction, the solution came to 1.40 W/(m K) along a, 2.53 along b and 2.43 along c, and its principal values are 1.39, 2.38 and 2.54. The lowest lies 5° from a. The lowest isn't settled, since much of it is tunnelling between modes, which this method overestimates across weakly bound layers or chains.", "The heat capacity is 2.97 MJ/(m³ K). In displacements as large as classical thermal motion's, the cubic forces are 20% of the harmonic ones. The strongest bonds set that figure, which says little of a loosely held atom. Over all the modes, most of which carry little heat, the phonons' widths are on average 23.8% of their frequencies, and would be 2.6% without four-phonon scattering. Four-phonon collisions make 38% of the scattering of those that carry the heat.", "Half of the heat is carried by phonons below 47 cm⁻¹, and nine tenths below 148, in a spectrum that reaches 3302 and whose widest gap runs from 1669 to 2876. Half is carried by free paths of over 7.9 nm, in modes that hold 0.34% of the heat capacity. Half is carried by phonons that are faster than 2.4 km/s, and half by those that live longer than 2.9 ps. These medians follow whichever modes still carry the heat, so more scattering can raise them.", "By frequency, in steps of 50 cm⁻¹ from zero, the shares of the heat are 52, 32, 6, 3, 1, 0, 1 and 1%, with 4% above 400. By branch, counted from the lowest at each wavevector, the first 6 carry 23, 31, 25, 3, 1 and 1%, and the other 147 together 16%.", "These are the 8 modes with the largest shares of the heat on this mesh of 75 wavevectors, each with its number of equivalent wavevectors, its frequency, speed and lifetime, and their joint share: branch 2 at q = (0, 1/5, 0), ×2, 29 cm⁻¹, 3.1 km/s, 9.2 ps, 7.1%; branch 3 at q = (0, 1/5, 0), ×2, 59 cm⁻¹, 4.7 km/s, 3.7 ps, 6.7%; branch 2 at q = (1/5, 0, 0), ×2, 24 cm⁻¹, 2.7 km/s, 9.0 ps, 6.2%; branch 3 at q = (1/5, 1/5, 0), ×2, 57 cm⁻¹, 4.6 km/s, 3.5 ps, 5.6%; branch 3 at q = (1/5, −1/5, 1/3), ×2, 61 cm⁻¹, 4.0 km/s, 2.8 ps, 4.2%; branch 1 at q = (0, 1/5, 0), ×2, 21 cm⁻¹, 2.7 km/s, 6.5 ps, 3.8%; branch 1 at q = (1/5, −1/5, 0), ×2, 28 cm⁻¹, 2.6 km/s, 5.4 ps, 3.1%; branch 2 at q = (1/5, 1/5, 0), ×2, 39 cm⁻¹, 2.6 km/s, 5.5 ps, 2.9%. The modes nearest Γ also stand for the longer waves that the mesh misses, so their shares, and those of the lowest frequencies, depend on the mesh. The four-phonon rates are sampled at random, so the lifetime and share of a mode that is scattered mostly that way can be far off.", "It would be 24% higher without four-phonon scattering, the same with one isotope of each element, and the same by relaxation times. Tunnelling between modes gives 80% of it, or 1.7 W/(m K), which is left out of the shares of the heat above. Our own correction for the longest sound waves, which phono3py's mesh samples poorly, gives 4% of the conductivity. In grains of 100 nm, whose walls scatter every phonon, it is 2.06 W/(m K), or 98% as much. That includes 1.7 W/(m K) of tunnelling, which was calculated again with the walls' scattering added to the modes' widths. Of the heat in those grains, tunnelling aside, half is carried below 48 cm⁻¹ and nine tenths below 158, and the lowest three branches carry 77%. Tunnelling isn't calculated again for the mean values without four-phonon scattering and with one isotope of each element, but is held at 1.7 W/(m K).", "By the fitted force constants, the lowest optical mode at Γ is 67 cm⁻¹, with 47% of its kinetic energy on C (23% on C3 and 22% on C2), 25% on N and 11% on H; and the lowest mode of the waves that double the cell, at q = (1/2, 0, 0), is 36 cm⁻¹, moving the atoms mostly along c, with 36% of its kinetic energy on O, 32% on Cu (21% on Cu2 and 11% on Cu1) and 20% on P (11% on P2). Under 40 cm⁻¹ the fit can be off by tens of cm⁻¹, and can hide a weak instability. A mode can be low because its atoms are heavy, so these shares needn't show which atom is held most loosely.", "At 600 K its phonons are strongly damped. Heat then also shifts their frequencies, which is left out, and can change the value by a third or more. The widths and the four-phonon share may be too high, and the conductivity too low, since the crystal has stiff bonds, with phonons up to 3302 cm⁻¹, and where such bonds swing, as in a molecular ion, this method can overstate four-phonon scattering. Hydrogen's zero-point motion is large, and its effect on the force constants is left out. In our test, r²SCAN gave LiH 1.5 times its measured conductivity, and NaH 3 times a pressed pellet's.", "A separate calculation of its harmonic spectrum, by frozen waves, found no imaginary mode at its own wavevectors.", "The remaining notes are on the crystal's structure and ground state.", "The magnetic order is undecided, since the lowest states are too close to rank with confidence."]}, "run_times": {"this_property": ["Drawing of randomly displaced supercells: 20 s on 4 vCPUs (AMD EPYC).", "r²SCAN+rVV10 single point, 146 runs (spin-polarised): from 14 s (153 atoms, 4 k-points) to 2.8 min (255 atoms, 4 k-points) on 16 vCPUs, summing to 1.8 h.", "PBEsol+U single point, 2 runs (51 atoms, 24 k-points, spin-polarised): 11 to 29 s each on 16 vCPUs.", "PBEsol+U search for the lowest filling of the orbitals (51 atoms, 8 k-points, spin-polarised, light settings): 67 s on 4 vCPUs (Intel Xeon).", "PBEsol+U relaxation, 2 runs (51 atoms, spin-polarised): 36 s (24 k-points, 12 steps) and 39 s (96 k-points, 2 steps) on 16 vCPUs (AMD EPYC).", "PBEsol+U single point with band energies, 3 runs (51 atoms, 96 k-points, spin-polarised): from 34 s (bands at 46 k-points) to 58 s (bands at 109 k-points) on 16 vCPUs (AMD EPYC), summing to 2.3 min.", "PBEsol+U DFPT permittivity and Born charges with their ground state (51 atoms, 36 k-points, further k-points of its own for the field's response, spin-polarised): 2.7 min on 16 vCPUs (Intel Xeon).", "phono3py and FourPhonon, phonon Boltzmann transport with three-phonon scattering and randomly sampled four-phonon processes, after a fit of force constants to given forces (51 atoms, 75 three-phonon q-points): 2.8 h on 16 vCPUs (AMD EPYC).", "Together these used 76 vCPU-hours."]}}